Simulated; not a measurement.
{"formula": "SrTiO3", "space_group": "Pm-3m", "property": "point defect", "of": {"defect": "interstitial H"}, "method": {"name": "DD-RSH-CAM supercell at one k-point, with the atoms relaxed from where r²SCAN left them after a search in PBEsol, and corrected for its size, with r²SCAN's changes of energy in a larger supercell of 130 atoms", "program": "Our DFT code for the hybrid's energies, with VASP 6.6.1 for the search and the defect's orbitals, our DFT code for the band gap and the permittivities, and pydefect 0.10.1 for the correction", "known_error": "Hydrogen's levels were 0.13 eV from measured ones on average in eight semiconductors, though in wide gaps it came out deep where a shallow state is also seen; those tests had no larger supercell and no relaxation in the hybrid. Those checks against measurement, and any on this hybrid's levels in the notes, took its energies from VASP, and weren't repeated with our DFT code's, which are used here."}, "notes": ["Charges from +1 to −1 were calculated, in a supercell of 60 atoms whose images lie 9.6 Å apart. There, at one mean-value k-point, away from Γ, VASP relaxed ten defect structures with PBEsol, and then, with r²SCAN, the best at each charge that the defect held. A relaxation stops, often at its first step in the second functional, once it is predicted to gain under 4 meV more in the first or 8 meV in the second, and that gain is counted. One that runs out of steps may have up to 50 meV left. The size correction (after Kumagai and Oba) uses a static permittivity taken as over 200. In our DFT code's perturbation theory with r²SCAN a polar vibration is imaginary, at 87i cm⁻¹, so the crystal has no static permittivity of its own, and that vibration is taken as real and very soft.", "Only its likeliest places were calculated, so a lower one may have been missed. Only the nearest neighbours are listed, so longer bonds may be left out.", "The remaining notes are on the crystal's structure and ground state.", "The gap in r²SCAN is typically 20 to 30% too narrow, by our tests."], "caution": "Some of these results are doubtful; see the notes after them.", "structure": {"cell": {"a": 3.907}, "sites": [["Sr", "1a", 0, 0, 0], ["Ti", "1b", 0.5, 0.5, 0.5], ["O", "3c", 0, 0.5, 0.5]], "relaxed_in": "r²SCAN", "starting_structure": "a measured one from the Crystallography Open Database"}, "values": {"host_band_gap_eV": 4.26, "stable_charges": [1, 0], "transition_levels": [{"charges": "+1/0", "above_valence_band_eV": 4.0, "below_conduction_band_eV": 0.26}], "capture_of_a_carrier": {"charge_before": 0, "captures": "hole", "zero_phonon_line_eV": 4.0, "relaxation_energy_eV": 0.73, "mean_phonon_energy_meV": 96, "huang_rhys_factor": null, "classical_barrier_to_nonradiative_capture_eV": null, "emission_peak_if_radiative_eV": 3.26, "emission_width_at_300_K_eV": 0.64}}, "ground_state": {"method": "r²SCAN", "program": "our DFT code", "energy_above_hull_meV_per_atom": 0, "magnetic_order": "none"}, "notes_on_the_results": {"notes": ["The perfect crystal gains by a distortion that a defect or a carrier set off in another calculation, so it is probably unstable at 0 K, and these numbers are for the undistorted form.", "VASP then relaxed the perfect cell and three of the defect's structures in DD-RSH-CAM, on the same lattice. The perfect cell's atoms hardly moved. The valence-band top is the perfect cell's highest level, moved by r²SCAN's step from its k-point to the true top, and the gap of 4.3 eV is DD-RSH-CAM's by our DFT code. DD-RSH-CAM's share of exact exchange falls from 100% at short range to 18% at long range, which is the inverse of the crystal's electronic permittivity, and is half way between at 0.3 Å. Where a band edge is made of d levels whose shell isn't full, DD-RSH-CAM's gap can be far too wide: by 1 to 3 eV in the monoxides from MnO to NiO (Liu et al., 2020, J. Phys.: Condens. Matter 32, 015502). In our tests it is 0.7 eV too wide in TiO₂, whose shell is empty, and in LiCoO₂, whose cobalt has no moment, it is 6.5 eV where HSE06 gives 4.2. Our DFT code then relaxed each of VASP's DD-RSH-CAM supercells further, with its own PAW files, starting from VASP's spins, and sought no other spin. The hybrid's structures, energies and forces, the potentials for its size corrections and the perfect cell's moves, gain and levels are all our DFT code's. VASP's runs give only the shapes and heights of the defect's orbitals, which decide whether a state counts, and the atoms' shares of the spin.", "With r²SCAN, VASP also relaxed the states that are stable or nearly so in a larger supercell, of 130 atoms whose images lie 12.4 Å apart, and corrected them likewise. That changed their energies by −0.07 eV at +1. DD-RSH-CAM wasn't run in that cell, and its energies at those charges are given the same changes.", "As the Fermi level rises through the gap, the defect's charge goes from +1 to 0. (+1/0) lies 4.00 eV above the valence-band top and 0.26 eV below the conduction-band bottom. No negative state was found to be stable in the gap.", "Counting from the valence-band top, the study from r²SCAN's energies, in HSE06's gap of 3.3 eV, has (+1/0) shallow, under 0.01 eV from the conduction-band bottom by a hydrogen-like model.", "At a charge of +1, it has 1 O at 0.95 Å. At a charge of 0, with one unpaired electron and 90% of the atoms' spin on one Ti, it has 1 O at 0.95 Å.", "At a charge of −1 it can rearrange, but the best such structure that was found misses being stable by 0.66 eV where it comes nearest: it has 1 Ti at 1.65 Å, 2 O at 1.98 Å and 2 Sr at 2.30 Å.", "At a charge of 0 the defect can capture a hole from the valence-band top, which frees 4.00 eV. The atoms then move, and give 0.73 eV to phonons, so the emission peaks at 3.26 eV. Of that relaxation, 0.10 eV is the correction for the cell's size, mostly for the ions' polarisation beyond it. The motion and its forces are only those within the cell. By the forces that set off that motion, the phonons' mean energy is 96 meV. That makes the band 0.62 eV wide at half its height in the cold, and 0.64 eV at 300 K. The classical barrier to capture and the Huang–Rhys factor are too sensitive to the small forces that were left on the initial structure to be given. Any error in DD-RSH-CAM's gap passes into these energies. Stiff modes rule the phonons' mean energy, so a Huang–Rhys factor made from it would be a lower bound. This hybrid's light wasn't checked against measurement."]}, "run_times": {"this_property": ["Our DFT code, r²SCAN DFPT permittivity and Born charges with their ground state (5 atoms, 256 k-points, 256-point k-mesh for the density and further k-points of its own for the field's response): 14 s on 4 vCPUs (Intel Xeon Platinum 8259CL).", "Our DFT code, RPA@r²SCAN dielectric matrix at one q-point with its ground state (5 atoms, 2×2×2 k-mesh, 535 empty bands, 150 eV screening cutoff): 4 s on 4 vCPUs (AMD EPYC).", "Our DFT code, DD-RSH-CAM single point (5 atoms, 128 k-points): 7 s on 16 vCPUs (AMD EPYC).", "Our DFT code, r²SCAN single point (5 atoms, 128 k-points): 6 s on 4 vCPUs (Intel Xeon Platinum 8259CL).", "Our DFT code, HSE06 single point (5 atoms, 128 k-points): 5 s on 16 vCPUs (AMD EPYC).", "Our DFT code, r²SCAN single point with band energies (5 atoms, 500 k-points, bands at 4 k-points): 4 s on 4 vCPUs (AMD EPYC).", "Our DFT code, r²SCAN DFPT Γ-point phonons, permittivity and Born charges with their ground state (5 atoms, 256 k-points, 256-point k-mesh for the density and further k-points of its own for the field's response): 16 s on 4 vCPUs (Intel Xeon 6975P-C).", "pydefect, finite-size charge corrections, 19 runs: 2 to 3 s each on 4 vCPUs, summing to 45 s.", "Our DFT code, DD-RSH-CAM single point of a supercell, 2 runs (1 k-point): 1.9 min (60 atoms) and 2.0 min (61 atoms) on 4 vCPUs (Intel Xeon).", "Our DFT code, DD-RSH-CAM further relaxation of a supercell's atoms, 5 runs (1 k-point): from 5.8 min (60 atoms, 1 step) to 1.9 h (61 atoms, spin-polarised, 6 steps) on 4 vCPUs (Intel Xeon), summing to 3.0 h.", "Its runs, timed or not, include those on the perfect crystal, and the semilocal search for the defect's structures."]}}